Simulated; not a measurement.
{"material": "amorphous SiO₂/largely crystalline HfO₂ with an oxide layer of 50% Ga and 50% Sn", "family": "dipole layers between amorphous silica and largely crystalline hafnia", "design": {"dopant": "Sn", "codopant": "Ga", "share": 50}, "added_cations_1e14_per_cm2": {"Ga": 3.63, "Sn": 3.63}, "method": "Learned potentials made this structure. NEP89 quenched the two films, and PET-MAD relaxed them, and then, with every mass set to 25 u, melted the middle of the stack at 5000 K, held it at 3200 K for 4.5 ps, cooled it to 1400 K in 9 ps and then to 100 K, and relaxed it. r²SCAN at 500 eV (PAW, Γ point, dipole correction) then relaxed it for up to 12 steps, towards 0.12 eV/Å. Atoms tagged 0 stayed where the potentials put them, and those tagged 2 moved as one body. The undoped stacks' and crystalline oxides' values were calculated beforehand in the DFT code, with the same PAW files. A threshold shift is the vacuum step of a blank, which is the same stack with a layer of HfO₂, less this stack's.", "check_against_measurements": "This method missed its check: for six elements, differences between mean shifts were 0.32 V off, where 0.25 was allowed and predicting no change gives 0.44. That supports a large change's direction, and not its size. The other quantities are unchecked. No measured shift was compared for Ga. No measured shift was compared for Sn.", "limits": "There is no silicon channel, gate metal or fixed charge, and the layer was put at the interface by hand. The potentials have no explicit long-range electrostatics. PET-MAD's energies favour large dipoles more than r²SCAN's do, so it probably exaggerates differences between layers. The slab's free faces can set its gap. The melt's height is fixed by an assumed volume for each oxide, which the added thickness mostly repeats.", "note": "This is one small glass. Its step scatters from glass to glass by 0.6 to 1.2 V, depending on the layer, so only the mean of many is a prediction. A state's shares are as the DFT code divides it among the atoms, and another division would give other shares.", "zero_of_the_shifts": "The blank only adds HfO₂ to HfO₂, which should shift nothing, yet its vacuum step lies 0.26 ± 0.05 V from that of the stack with no layer, for an unknown cause. So the zero of these shifts is unsure by about that much, and those from the blank were mostly more negative than the measured ones.", "threshold_shift_of_all_cells_V": {"mean": 0.035, "standard_error": 0.071, "cells": 122, "mean_from_the_stack_with_no_layer": 0.296}, "r2SCAN": {"vacuum_step_hafnia_less_silica_eV": -0.748, "slab_gap_eV": 2.601, "highest_filled_state_shares": {"Si": 0.0, "O": 0.95, "Hf": 0.04, "Ga": 0.0, "Sn": 0.01}, "lowest_empty_state_shares": {"Si": 0.03, "O": 0.58, "Hf": 0.05, "Ga": 0.08, "Sn": 0.25}, "threshold_shift_V": -0.657, "largest_force_left_eV_per_angstrom": 0.071, "dopants": {"Ga": {"effective_coordination_number": 4.18, "oxygen_bond_angstrom": 1.885, "share_of_its_oxygens_on_Si": 0.31, "share_of_its_oxygens_on_Hf": 0.54}, "Sn": {"effective_coordination_number": 5.48, "oxygen_bond_angstrom": 2.078, "share_of_its_oxygens_on_Si": 0.25, "share_of_its_oxygens_on_Hf": 0.75}}, "Si_O_Si_bridges": 44, "oxygens_on_one_Si": 8, "O_O_bonds": 0}, "structure_from_the_learned_potentials": {"cell_angstrom": [10.5, 10.5, 29.0], "elements": "Si O Si O O Si Si O Si O O O O Si O Si O O O O Si O Si O O Si Si Si O O O O Si O O Si O O O Si O O O Si O Si O O O O O O O Si Si O O O O O O O Si Si Si O Si O O Si O O O Hf O O O Hf Hf O Hf O O O O O O O O O O Hf O O O Hf O O O Hf O O O O O Hf O O O Hf O Hf O Hf Hf O Hf O O O O O Hf Hf O Hf Hf O O O Hf O Hf Hf O O Hf O O O Hf O Hf Hf Ga O O O Sn Ga Sn O O O O O O O O O O O Sn Ga Sn Ga", "tags": "0000110001101111111110100001111010101101010011010100110011100000000011001221112122121221222111111121221122212212212212111222111122122112212221111111111111111111111111", "positions_angstrom": [[4.75, 7.036, 8.702], [2.42, 5.132, 5.956], [0.911, 1.338, 6.221], [9.968, 1.146, 5.452], [8.524, 0.9, 12.021], [7.242, 5.588, 9.375], [4.015, 5.354, 6.334], [6.361, 6.863, 8.912], [9.177, 10.267, 5.885], [10.0, 7.926, 9.598], [4.833, 2.378, 11.148], [8.077, 5.046, 8.055], [2.26, 3.56, 12.982], [3.816, 1.167, 10.624], [6.264, 4.447, 10.038], [10.238, 8.788, 13.221], [4.037, 3.727, 14.925], [9.689, 7.606, 12.206], [4.326, 0.957, 9.108], [1.974, 8.818, 9.683], [2.066, 4.746, 9.433], [4.184, 5.686, 7.943], [3.158, 8.634, 10.821], [8.884, 2.545, 8.167], [4.571, 6.675, 5.546], [6.017, 2.934, 6.309], [1.333, 4.062, 6.55], [7.3, 10.46, 11.285], [2.66, 7.944, 12.149], [7.889, 9.002, 10.874], [3.779, 10.131, 11.181], [9.097, 10.41, 7.525], [1.537, 2.997, 11.664], [2.568, 8.235, 5.565], [2.353, 1.813, 10.888], [8.727, 3.839, 7.193], [0.228, 10.056, 12.284], [6.849, 0.798, 9.954], [7.56, 3.459, 6.104], [8.926, 7.699, 10.775], [10.188, 4.301, 6.556], [6.714, 8.248, 16.019], [1.618, 2.688, 5.715], [0.97, 7.788, 8.918], [1.596, 6.279, 9.128], [10.104, 0.846, 11.553], [4.386, 8.223, 7.642], [0.181, 2.227, 12.113], [6.209, 0.022, 7.561], [9.921, 0.737, 9.953], [0.701, 8.116, 7.383], [10.209, 9.089, 5.364], [1.107, 4.151, 10.615], [2.485, 4.318, 14.413], [6.171, 10.5, 5.931], [0.667, 1.459, 7.821], [8.209, 6.264, 10.502], [3.554, 4.455, 10.051], [4.21, 7.574, 10.12], [5.818, 1.536, 5.469], [7.659, 10.104, 5.355], [1.819, 3.884, 8.071], [4.148, 8.184, 6.019], [5.887, 1.155, 8.67], [1.2, 8.951, 6.079], [4.926, 4.071, 5.916], [9.696, 1.158, 8.411], [5.078, 9.391, 5.429], [6.806, 5.965, 18.096], [4.898, 4.009, 10.86], [1.77, 10.483, 6.091], [5.759, 2.565, 7.879], [3.943, 6.369, 17.813], [4.268, 2.49, 23.221], [0.267, 9.494, 21.633], [7.217, 3.208, 13.501], [1.227, 4.16, 19.964], [5.16, 9.487, 19.596], [6.934, 7.74, 22.118], [4.162, 4.405, 19.846], [4.27, 5.989, 23.22], [3.124, 0.741, 23.643], [1.358, 7.64, 19.975], [5.567, 7.739, 23.59], [0.952, 1.926, 17.577], [0.27, 5.992, 21.632], [5.518, 9.493, 21.634], [6.619, 6.29, 13.97], [0.315, 4.24, 23.587], [8.044, 2.49, 21.829], [8.046, 5.991, 21.827], [2.668, 0.734, 18.116], [6.611, 7.886, 19.858], [6.365, 9.738, 17.948], [4.029, 7.821, 19.904], [5.134, 6.08, 19.431], [9.45, 0.615, 19.877], [1.527, 1.013, 19.901], [8.374, 4.241, 23.64], [0.164, 5.878, 19.533], [5.515, 2.492, 21.634], [3.126, 7.742, 23.642], [4.088, 0.742, 19.584], [9.318, 7.54, 19.384], [0.264, 2.49, 21.63], [9.519, 2.49, 23.217], [3.123, 4.241, 23.645], [9.144, 2.17, 14.973], [5.565, 4.24, 23.59], [9.522, 9.49, 23.221], [6.632, 0.704, 20.073], [9.519, 5.99, 23.218], [0.318, 0.742, 23.589], [4.962, 2.412, 16.358], [1.683, 4.241, 22.117], [2.796, 9.492, 21.83], [7.687, 7.914, 18.013], [5.518, 5.99, 21.633], [2.641, 5.894, 14.344], [3.741, 2.618, 17.894], [9.256, 4.53, 19.304], [8.376, 0.743, 23.645], [4.27, 9.491, 23.219], [6.933, 0.741, 22.119], [6.238, 0.852, 15.423], [7.857, 0.698, 18.531], [8.022, 7.385, 14.784], [6.318, 2.373, 17.944], [2.793, 2.492, 21.832], [2.797, 5.99, 21.83], [5.01, 2.686, 19.617], [5.566, 0.742, 23.592], [1.682, 0.74, 22.115], [5.042, 9.535, 16.073], [3.879, 8.556, 14.927], [8.045, 9.491, 21.836], [1.684, 7.741, 22.116], [3.87, 9.315, 17.788], [8.376, 7.738, 23.644], [0.317, 7.742, 23.588], [6.932, 4.241, 22.116], [6.691, 4.024, 19.918], [7.684, 4.101, 18.14], [0.084, 2.428, 19.493], [2.601, 7.695, 13.936], [0.84, 8.25, 14.248], [8.836, 9.146, 14.035], [6.633, 3.968, 15.862], [7.517, 1.201, 13.92], [10.315, 5.835, 16.195], [10.373, 9.314, 19.477], [1.406, 9.449, 18.134], [8.902, 2.339, 18.145], [8.917, 9.596, 17.936], [1.268, 3.908, 15.418], [9.396, 4.221, 16.629], [9.275, 5.611, 14.538], [3.822, 0.768, 16.219], [6.387, 0.066, 12.627], [4.859, 4.766, 12.271], [8.942, 7.078, 16.571], [0.948, 6.312, 17.619], [2.596, 7.712, 18.305], [8.391, 3.972, 14.913], [5.72, 4.584, 14.0], [0.043, 2.728, 16.222]]}, "structure_after_r2SCAN": {"cell_angstrom": [10.5, 10.5, 29.0], "elements": "Si O Si O O Si Si O Si O O O O Si O Si O O O O Si O Si O O Si Si Si O O O O Si O O Si O O O Si O O O Si O Si O O O O O O O Si Si O O O O O O O Si Si Si O Si O O Si O O O Hf O O O Hf Hf O Hf O O O O O O O O O O Hf O O O Hf O O O Hf O O O O O Hf O O O Hf O Hf O Hf Hf O Hf O O O O O Hf Hf O Hf Hf O O O Hf O Hf Hf O O Hf O O O Hf O Hf Hf Ga O O O Sn Ga Sn O O O O O O O O O O O Sn Ga Sn Ga", "tags": "0000110001101111111110100001111010101101010011010100110011100000000011001221112122121221222111111121221122212212212212111222111122122112212221111111111111111111111111", "positions_angstrom": [[4.75, 7.036, 8.702], [2.42, 5.132, 5.956], [0.911, 1.338, 6.221], [9.968, 1.146, 5.452], [8.482, 0.804, 11.943], [7.216, 5.562, 9.362], [4.015, 5.354, 6.334], [6.361, 6.863, 8.912], [9.177, 10.267, 5.885], [10.055, 7.883, 9.716], [4.757, 2.344, 11.084], [8.077, 5.046, 8.055], [2.315, 3.439, 12.793], [3.751, 1.128, 10.556], [6.219, 4.427, 9.998], [10.109, 8.885, 13.231], [3.984, 3.619, 14.764], [9.362, 7.676, 12.33], [4.327, 0.89, 9.071], [1.988, 8.855, 9.586], [2.033, 4.755, 9.419], [4.184, 5.686, 7.943], [3.101, 8.62, 10.776], [8.884, 2.545, 8.167], [4.571, 6.675, 5.546], [6.017, 2.934, 6.309], [1.333, 4.062, 6.55], [7.262, 10.4, 11.188], [2.447, 7.884, 12.014], [7.83, 8.968, 10.678], [3.704, 10.112, 11.171], [9.097, 10.41, 7.525], [1.481, 2.94, 11.532], [2.568, 8.235, 5.565], [2.27, 1.771, 10.711], [8.727, 3.839, 7.193], [0.206, 10.034, 12.236], [6.861, 0.838, 9.924], [7.56, 3.459, 6.104], [8.851, 7.676, 10.758], [10.188, 4.301, 6.556], [6.628, 8.076, 15.634], [1.618, 2.688, 5.715], [0.97, 7.788, 8.918], [1.602, 6.289, 9.107], [10.054, 0.818, 11.508], [4.386, 8.223, 7.642], [0.128, 2.204, 12.041], [6.209, 0.022, 7.561], [9.919, 0.686, 9.92], [0.701, 8.116, 7.383], [10.209, 9.089, 5.364], [1.033, 4.144, 10.552], [2.422, 4.143, 14.259], [6.171, 10.5, 5.931], [0.667, 1.459, 7.821], [8.191, 6.221, 10.494], [3.509, 4.455, 10.03], [4.191, 7.568, 10.117], [5.818, 1.536, 5.469], [7.659, 10.104, 5.355], [1.819, 3.884, 8.071], [4.148, 8.184, 6.019], [5.887, 1.155, 8.67], [1.2, 8.951, 6.079], [4.926, 4.071, 5.916], [9.696, 1.158, 8.411], [5.078, 9.391, 5.429], [6.559, 5.737, 17.755], [4.848, 3.973, 10.811], [1.77, 10.483, 6.091], [5.759, 2.565, 7.879], [3.757, 6.151, 17.482], [3.979, 2.204, 22.912], [-0.022, 9.208, 21.323], [7.15, 2.911, 13.359], [0.923, 3.857, 19.642], [4.911, 9.195, 19.303], [6.645, 7.454, 21.809], [3.863, 4.148, 19.505], [3.981, 5.703, 22.91], [2.836, 0.455, 23.333], [1.101, 7.385, 19.673], [5.278, 7.453, 23.281], [0.728, 1.589, 17.324], [-0.019, 5.706, 21.323], [5.229, 9.207, 21.325], [6.644, 6.058, 13.777], [0.026, 3.954, 23.278], [7.755, 2.204, 21.52], [7.757, 5.705, 21.518], [2.448, 0.421, 17.817], [6.358, 7.6, 19.556], [6.13, 9.415, 17.655], [3.769, 7.532, 19.613], [4.909, 5.797, 19.12], [9.177, 0.329, 19.569], [1.252, 0.667, 19.602], [8.085, 3.954, 23.331], [-0.079, 5.612, 19.237], [5.226, 2.206, 21.324], [2.837, 7.455, 23.332], [3.833, 0.46, 19.29], [9.081, 7.303, 19.055], [-0.024, 2.203, 21.32], [9.23, 2.203, 22.908], [2.834, 3.955, 23.336], [9.127, 1.898, 14.752], [5.276, 3.953, 23.281], [9.233, 9.203, 22.911], [6.384, 0.394, 19.754], [9.23, 5.703, 22.908], [0.029, 0.455, 23.28], [4.756, 2.131, 16.092], [1.394, 3.955, 21.807], [2.507, 9.205, 21.521], [7.468, 7.643, 17.71], [5.229, 5.704, 21.324], [2.321, 5.726, 14.226], [3.486, 2.325, 17.576], [8.927, 4.427, 18.971], [8.087, 0.456, 23.336], [3.981, 9.205, 22.91], [6.644, 0.454, 21.81], [6.154, 0.599, 15.298], [7.603, 0.439, 18.214], [7.998, 7.233, 14.464], [6.059, 2.106, 17.675], [2.504, 2.205, 21.522], [2.508, 5.703, 21.521], [4.724, 2.436, 19.318], [5.277, 0.456, 23.282], [1.393, 0.454, 21.806], [4.901, 9.282, 15.819], [3.744, 8.29, 14.681], [7.756, 9.205, 21.527], [1.396, 7.454, 21.807], [3.632, 9.052, 17.493], [8.087, 7.452, 23.335], [0.028, 7.456, 23.279], [6.643, 3.954, 21.807], [6.382, 3.803, 19.583], [7.426, 3.864, 17.812], [-0.16, 2.112, 19.203], [2.388, 7.508, 13.781], [0.662, 8.179, 14.193], [8.738, 9.383, 14.037], [6.611, 3.751, 15.69], [7.558, 0.829, 13.899], [10.171, 5.607, 15.928], [10.142, 9.061, 19.154], [1.169, 9.158, 17.802], [8.64, 2.12, 17.927], [8.684, 9.35, 17.612], [1.279, 3.529, 15.205], [9.336, 3.958, 16.365], [9.264, 5.366, 14.246], [3.659, 0.491, 15.898], [6.351, -0.118, 12.514], [4.815, 4.712, 12.224], [8.766, 6.824, 16.263], [0.777, 6.068, 17.338], [2.368, 7.436, 18.016], [8.39, 3.719, 14.635], [5.742, 4.35, 13.882], [-0.021, 2.483, 15.961]]}, "run_times": ["melt and quench of 2 cells with the learned potential PET-MAD, 64 runs (166 atoms): 2,485 to 5,979 s each on 4 vCPUs (AMD EPYC, Intel Xeon).", "r²SCAN relaxation, 128 runs (166 atoms): 150 to 1,558 s each on 16 vCPUs (AMD EPYC, Intel Xeon).", "HSE06 single point, 4 runs (166 atoms): 434 to 637 s each on 16 vCPUs (AMD EPYC)."]}